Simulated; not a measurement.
{"material": "amorphous SiO₂/largely crystalline HfO₂ with an oxide layer of 75% Ti and 25% Mo", "family": "dipole layers between amorphous silica and largely crystalline hafnia", "design": {"dopant": "Ti", "codopant": "Mo", "share": 25}, "added_cations_1e14_per_cm2": {"Mo": 1.81, "Ti": 5.44}, "method": "Learned potentials made this structure. NEP89 quenched the two films, and PET-MAD relaxed them, and then, with every mass set to 25 u, melted the middle of the stack at 5000 K, held it at 3200 K for 4.5 ps, cooled it to 1400 K in 9 ps and then to 100 K, and relaxed it. r²SCAN at 500 eV (PAW, Γ point, dipole correction) then relaxed it for up to 12 steps, towards 0.12 eV/Å. Atoms tagged 0 stayed where the potentials put them, and those tagged 2 moved as one body. The undoped stacks' and crystalline oxides' values were calculated beforehand in the DFT code, with the same PAW files. A threshold shift is the vacuum step of a blank, which is the same stack with a layer of HfO₂, less this stack's.", "check_against_measurements": "This method missed its check: for six elements, differences between mean shifts were 0.32 V off, where 0.25 was allowed and predicting no change gives 0.44. That supports a large change's direction, and not its size. The other quantities are unchecked. No measured shift was compared for Mo. Measured with Ti alone, in other stacks: about +0.25 V for 1 nm of its oxide (Maeng et al., Applied Physics Letters 96, 082905, 2010).", "limits": "There is no silicon channel, gate metal or fixed charge, and the layer was put at the interface by hand. The potentials have no explicit long-range electrostatics. PET-MAD's energies favour large dipoles more than r²SCAN's do, so it probably exaggerates differences between layers. The slab's free faces can set its gap. The melt's height is fixed by an assumed volume for each oxide, which the added thickness mostly repeats.", "note": "This is one small glass. Its step scatters from glass to glass by 0.6 to 1.2 V, depending on the layer, so only the mean of many is a prediction. A state's shares are as the DFT code divides it among the atoms, and another division would give other shares.", "zero_of_the_shifts": "The blank only adds HfO₂ to HfO₂, which should shift nothing, yet its vacuum step lies 0.26 ± 0.05 V from that of the stack with no layer, for an unknown cause. So the zero of these shifts is unsure by about that much, and those from the blank were mostly more negative than the measured ones. This layer's mean shift is negative from the blank and positive from the stack with no layer, so the calculation doesn't show which way it moves a threshold.", "threshold_shift_of_all_cells_V": {"mean": -0.128, "standard_error": 0.061, "cells": 125, "mean_from_the_stack_with_no_layer": 0.131}, "r2SCAN": {"vacuum_step_hafnia_less_silica_eV": -1.233, "slab_gap_eV": 2.637, "highest_filled_state_shares": {"Si": 0.0, "O": 0.95, "Hf": 0.05, "Ti": 0.0, "Mo": 0.0}, "lowest_empty_state_shares": {"Si": 0.0, "O": 0.34, "Hf": 0.04, "Ti": 0.07, "Mo": 0.55}, "threshold_shift_V": -0.742, "largest_force_left_eV_per_angstrom": 0.115, "dopants": {"Mo": {"effective_coordination_number": 3.99, "oxygen_bond_angstrom": 1.821, "share_of_its_oxygens_on_Si": 0.0, "share_of_its_oxygens_on_Hf": 0.5}, "Ti": {"effective_coordination_number": 4.59, "oxygen_bond_angstrom": 1.892, "share_of_its_oxygens_on_Si": 0.36, "share_of_its_oxygens_on_Hf": 0.56}}, "Si_O_Si_bridges": 43, "oxygens_on_one_Si": 10, "O_O_bonds": 0}, "structure_from_the_learned_potentials": {"cell_angstrom": [10.5, 10.5, 30.0], "elements": "Si Si O O O Si O Si Si O O Si O O Si O O O O O O Si O O Si Si Si Si O O O Si O O O O Si O Si O O O O O Si O O O Si O O Si O Si O O Si O O O Si O Si O O O O O Si O Si O O O O Hf O Hf O Hf O O Hf O Hf Hf O O Hf O O O Hf O Hf O Hf O O O Hf O Hf O Hf Hf O Hf O O O O O O O O O O O O Hf O O O O Hf Hf O O Hf O O O Hf Hf Hf O Hf O O Hf O O O O Ti O O O O O Ti O Mo O Mo Ti Ti Ti O O O O O O O O O Ti O", "tags": "01101100010001111011011010111101100111011111110010010011101000001100010021211111222212222112121221111122111221211121212122121212122221222111221111111111111111111111111111", "positions_angstrom": [[5.265, 9.789, 6.549], [7.598, 5.725, 9.598], [0.739, 6.113, 13.422], [4.364, 3.748, 6.954], [8.707, 5.278, 10.723], [0.699, 6.742, 14.917], [2.082, 4.79, 7.604], [4.171, 7.804, 8.562], [0.012, 1.104, 7.276], [3.681, 9.948, 12.257], [4.382, 6.175, 8.282], [0.307, 8.926, 6.284], [2.952, 1.602, 7.759], [9.183, 1.808, 12.505], [8.604, 9.085, 11.41], [7.464, 3.606, 14.543], [4.932, 7.511, 12.325], [5.263, 8.869, 7.926], [0.185, 3.76, 11.803], [1.986, 4.564, 20.839], [6.665, 4.502, 9.075], [3.748, 8.402, 11.692], [1.794, 2.936, 9.49], [0.81, 10.486, 6.388], [9.1, 8.935, 14.357], [8.231, 9.89, 6.521], [1.782, 6.149, 12.19], [6.432, 7.087, 11.966], [2.852, 4.908, 12.292], [1.488, 1.111, 12.563], [0.596, 0.721, 8.774], [6.522, 4.872, 14.09], [9.512, 9.019, 12.754], [3.448, 6.298, 5.913], [4.139, 8.991, 5.623], [7.239, 8.46, 11.969], [2.963, 0.884, 11.897], [7.088, 2.5, 10.87], [2.056, 1.378, 9.092], [2.409, 7.631, 12.143], [9.243, 8.307, 10.134], [7.452, 7.468, 18.648], [6.529, 6.611, 10.425], [0.07, 5.549, 15.823], [10.269, 4.849, 10.648], [3.741, 2.283, 12.253], [1.498, 8.148, 5.493], [10.365, 4.466, 9.081], [7.771, 1.369, 11.796], [6.758, 9.815, 5.863], [2.825, 8.132, 7.704], [6.014, 3.331, 9.968], [8.307, 6.558, 8.374], [2.994, 7.885, 6.096], [3.936, 8.255, 10.084], [2.822, 0.667, 10.288], [4.12, 3.887, 12.257], [8.932, 0.849, 6.913], [8.177, 0.079, 10.92], [9.318, 9.075, 5.595], [3.603, 5.219, 7.174], [0.397, 2.699, 7.166], [4.455, 2.186, 7.56], [5.073, 0.924, 6.724], [4.93, 4.093, 10.883], [0.87, 6.015, 10.857], [5.297, 2.321, 8.96], [10.45, 8.149, 7.703], [1.056, 3.74, 8.274], [7.021, 5.989, 13.02], [9.045, 8.014, 8.532], [8.076, 9.159, 7.954], [2.059, 5.706, 24.447], [9.065, 3.335, 17.204], [9.055, 5.706, 24.444], [9.095, 8.555, 19.24], [10.317, 8.089, 15.033], [3.722, 6.033, 20.401], [0.331, 4.632, 18.844], [7.227, 0.762, 20.344], [9.048, 2.896, 24.503], [2.054, 0.455, 24.453], [0.306, 1.747, 24.081], [0.31, 0.494, 22.497], [7.081, 3.729, 16.737], [9.062, 9.585, 22.984], [9.06, 0.457, 24.455], [0.305, 3.22, 22.695], [3.807, 6.995, 24.079], [7.092, 1.612, 16.115], [7.28, 2.385, 19.027], [5.556, 8.145, 24.506], [7.204, 6.006, 20.17], [5.552, 0.455, 24.44], [0.345, 6.028, 20.321], [7.315, 0.488, 22.497], [2.058, 4.333, 22.976], [8.946, 4.574, 20.766], [3.325, 2.191, 19.578], [2.07, 10.244, 20.897], [5.312, 3.206, 19.384], [5.637, 9.715, 20.777], [9.052, 4.331, 22.977], [7.293, 5.742, 22.497], [9.208, 3.231, 19.327], [3.937, 0.401, 20.354], [9.027, 1.725, 20.659], [5.55, 4.335, 22.98], [2.059, 2.898, 24.504], [2.714, 6.907, 17.903], [2.057, 8.148, 24.505], [1.951, 3.261, 17.292], [0.606, 2.236, 19.421], [3.55, 1.177, 16.653], [7.311, 8.466, 22.694], [5.509, 1.811, 20.836], [5.552, 5.703, 24.458], [9.1, 9.748, 20.888], [3.795, 0.486, 22.492], [4.781, 7.368, 14.917], [5.558, 9.577, 22.976], [5.55, 2.896, 24.504], [2.225, 6.99, 15.345], [3.808, 8.462, 22.686], [3.55, 9.2, 19.032], [3.802, 1.746, 24.073], [0.294, 3.694, 16.236], [3.804, 3.21, 22.678], [5.403, 7.122, 20.115], [7.306, 6.995, 24.081], [0.31, 8.466, 22.684], [0.311, 5.743, 22.492], [7.3, 3.216, 22.685], [0.251, 0.542, 20.435], [0.31, 6.999, 24.075], [2.059, 9.584, 22.978], [3.811, 5.739, 22.495], [5.773, 8.756, 18.734], [3.73, 4.612, 18.978], [2.065, 7.15, 20.457], [7.302, 1.749, 24.075], [9.062, 8.146, 24.507], [4.67, 2.28, 14.76], [5.308, 0.529, 18.613], [1.93, 2.992, 14.742], [3.714, 6.502, 16.247], [5.176, 7.211, 17.362], [9.03, 7.045, 20.581], [5.278, 2.948, 17.283], [0.301, 9.784, 18.895], [8.996, 10.491, 14.839], [2.062, 3.526, 19.158], [5.117, 4.359, 13.449], [3.434, 2.846, 15.777], [1.822, 9.17, 16.881], [1.902, 8.459, 18.384], [6.216, 7.696, 15.82], [5.408, 0.817, 16.836], [8.138, 1.58, 14.561], [6.534, 5.514, 15.635], [7.72, 8.207, 14.83], [9.954, 2.574, 14.739], [5.843, 9.511, 16.604], [7.032, 4.764, 18.566], [7.572, 9.918, 18.844], [3.763, 4.69, 15.968], [6.971, 1.108, 13.191], [0.229, 7.379, 18.672], [0.306, 2.432, 13.025], [5.587, 4.636, 20.835]]}, "structure_after_r2SCAN": {"cell_angstrom": [10.5, 10.5, 30.0], "elements": "Si Si O O O Si O Si Si O O Si O O Si O O O O O O Si O O Si Si Si Si O O O Si O O O O Si O Si O O O O O Si O O O Si O O Si O Si O O Si O O O Si O Si O O O O O Si O Si O O O O Hf O Hf O Hf O O Hf O Hf Hf O O Hf O O O Hf O Hf O Hf O O O Hf O Hf O Hf Hf O Hf O O O O O O O O O O O O Hf O O O O Hf Hf O O Hf O O O Hf Hf Hf O Hf O O Hf O O O O Ti O O O O O Ti O Mo O Mo Ti Ti Ti O O O O O O O O O Ti O", "tags": "01101100010001111011011010111101100111011111110010010011101000001100010021211111222212222112121221111122111221211121212122121212122221222111221111111111111111111111111111", "positions_angstrom": [[5.265, 9.789, 6.549], [7.577, 5.736, 9.59], [0.619, 6.191, 13.358], [4.364, 3.748, 6.954], [8.676, 5.294, 10.718], [0.511, 6.786, 14.859], [2.082, 4.79, 7.604], [4.171, 7.804, 8.562], [0.012, 1.104, 7.276], [3.627, 9.982, 12.272], [4.382, 6.175, 8.282], [0.307, 8.926, 6.284], [2.952, 1.602, 7.759], [9.099, 1.844, 12.521], [8.533, 9.146, 11.361], [7.34, 3.659, 14.5], [4.879, 7.538, 12.305], [5.263, 8.869, 7.926], [0.13, 3.775, 11.802], [1.756, 4.622, 20.77], [6.665, 4.502, 9.075], [3.7, 8.441, 11.682], [1.797, 2.936, 9.486], [0.81, 10.486, 6.388], [8.909, 8.987, 14.333], [8.231, 9.89, 6.521], [1.708, 6.206, 12.164], [6.376, 7.136, 11.914], [2.766, 4.96, 12.275], [1.425, 1.15, 12.568], [0.596, 0.721, 8.774], [6.434, 4.938, 14.031], [9.371, 9.101, 12.75], [3.448, 6.298, 5.913], [4.139, 8.991, 5.623], [7.144, 8.529, 11.864], [2.903, 0.916, 11.904], [7.014, 2.566, 10.909], [2.056, 1.378, 9.092], [2.351, 7.678, 12.114], [9.225, 8.34, 10.132], [7.219, 7.517, 18.59], [6.488, 6.63, 10.382], [-0.106, 5.567, 15.733], [10.236, 4.862, 10.639], [3.663, 2.336, 12.218], [1.498, 8.148, 5.493], [10.365, 4.466, 9.081], [7.709, 1.407, 11.78], [6.758, 9.815, 5.863], [2.825, 8.132, 7.704], [5.962, 3.366, 9.966], [8.307, 6.558, 8.374], [2.994, 7.885, 6.096], [3.911, 8.284, 10.074], [2.792, 0.668, 10.299], [4.032, 3.942, 12.205], [8.932, 0.849, 6.913], [8.131, 0.146, 10.868], [9.318, 9.075, 5.595], [3.603, 5.219, 7.174], [0.397, 2.699, 7.166], [4.455, 2.186, 7.56], [5.073, 0.924, 6.724], [4.828, 4.132, 10.815], [0.822, 6.042, 10.821], [5.297, 2.321, 8.96], [10.45, 8.149, 7.703], [1.056, 3.74, 8.274], [6.976, 6.044, 12.969], [9.045, 8.014, 8.532], [8.076, 9.159, 7.954], [1.829, 5.777, 24.378], [8.847, 3.406, 17.157], [8.825, 5.777, 24.375], [8.868, 8.603, 19.17], [10.086, 8.096, 15.01], [3.489, 6.096, 20.341], [0.123, 4.671, 18.757], [7.002, 0.824, 20.282], [8.818, 2.968, 24.434], [1.824, 0.527, 24.384], [0.076, 1.819, 24.012], [0.08, 0.565, 22.429], [6.869, 3.779, 16.684], [8.832, 9.656, 22.915], [8.83, 0.528, 24.386], [0.075, 3.292, 22.626], [3.577, 7.067, 24.011], [6.889, 1.674, 16.055], [7.057, 2.442, 18.957], [5.326, 8.217, 24.438], [6.969, 6.063, 20.1], [5.322, 0.527, 24.371], [0.117, 6.081, 20.244], [7.085, 0.56, 22.428], [1.828, 4.405, 22.907], [8.726, 4.634, 20.685], [3.11, 2.239, 19.504], [1.84, 10.288, 20.817], [5.089, 3.272, 19.316], [5.415, 9.787, 20.712], [8.822, 4.402, 22.909], [7.063, 5.813, 22.428], [8.996, 3.276, 19.27], [3.709, 0.458, 20.287], [8.806, 1.774, 20.593], [5.32, 4.407, 22.911], [1.829, 2.969, 24.435], [2.485, 6.953, 17.863], [1.827, 8.219, 24.437], [1.776, 3.292, 17.231], [0.395, 2.282, 19.368], [3.374, 1.214, 16.533], [7.081, 8.538, 22.626], [5.284, 1.874, 20.76], [5.322, 5.775, 24.389], [8.884, 9.798, 20.814], [3.565, 0.558, 22.423], [4.574, 7.42, 14.857], [5.328, 9.648, 22.908], [5.32, 2.967, 24.435], [2.014, 7.101, 15.319], [3.578, 8.534, 22.618], [3.351, 9.244, 18.981], [3.572, 1.818, 24.004], [0.1, 3.732, 16.215], [3.574, 3.281, 22.61], [5.166, 7.184, 20.052], [7.076, 7.066, 24.013], [0.08, 8.538, 22.616], [0.081, 5.814, 22.424], [7.07, 3.287, 22.616], [0.025, 0.583, 20.361], [0.08, 7.071, 24.006], [1.829, 9.655, 22.909], [3.581, 5.81, 22.427], [5.543, 8.816, 18.683], [3.498, 4.672, 18.917], [1.834, 7.21, 20.405], [7.072, 1.821, 24.007], [8.832, 8.217, 24.438], [4.491, 2.415, 14.677], [5.078, 0.582, 18.547], [1.74, 3.071, 14.687], [3.498, 6.571, 16.203], [4.955, 7.262, 17.299], [8.803, 7.101, 20.511], [5.046, 3.005, 17.214], [0.074, 9.835, 18.806], [8.842, 10.522, 14.88], [1.851, 3.578, 19.098], [5.04, 4.433, 13.375], [3.257, 2.921, 15.722], [1.669, 9.223, 16.841], [1.687, 8.511, 18.345], [6.004, 7.742, 15.76], [5.205, 0.86, 16.777], [8.008, 1.616, 14.543], [6.376, 5.579, 15.574], [7.499, 8.284, 14.752], [9.807, 2.578, 14.741], [5.636, 9.555, 16.563], [6.769, 4.826, 18.496], [7.34, 9.969, 18.795], [3.565, 4.775, 15.899], [6.886, 1.097, 13.154], [0.015, 7.415, 18.612], [0.236, 2.462, 13.05], [5.357, 4.703, 20.769]]}, "run_times": ["melt and quench of 2 cells with the learned potential PET-MAD, 64 runs (170 atoms): 2,052 to 5,872 s each on 4 vCPUs (AMD EPYC, Intel Xeon).", "r²SCAN relaxation, 127 runs (170 atoms): 117 to 719 s each on 16 vCPUs (AMD EPYC, Intel Xeon).", "HSE06 single point, 4 runs (170 atoms): 478 to 1,026 s each on 16 vCPUs (AMD EPYC, Intel Xeon)."]}